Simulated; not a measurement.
{"formula": "Ge", "space_group": "Fd-3m", "property": "a dopant's or impurity's charge states, levels and formation energy", "of": {"defect": "Te on Ge's site"}, "series": ["Guests on Ge's site in Ge (Fd-3m)", "Te on Ge's site in different crystals"], "results": {"r²SCAN": {"method": {"name": "r²SCAN supercell at one k-point, searched from several starting structures in PBEsol, corrected for its size, and set against HSE06's band edges, with the energies of the states that are stable or nearly so from a larger supercell of 128 atoms", "program": "VASP 6.6.1 for the supercells and the alignment of the band edges, and our DFT code for the host's permittivities, gap in HSE06 and competing phases, with our own scripts for the search, the relaxations and the size correction", "known_error": "As it's run here, against 16 measured levels of s and p elements on a site (12 in Si or Ge), this method was 0.09 eV off on average, or 7% of the gap (34% at worst), where guessing mid-gap is 31% off. That passed our mark. It gave no value for 2 more. For impurities of all sorts it missed our pass mark in Ge, since it lacked over a fifth of the levels and it often mistook the change from one guest to another: 29 levels were 24% of the gap off on average, and mostly too high. The tests of the method as it's run here weren't blind: the calculation, and our rules for which values count, were refined after results on those cases had been seen, though nothing was fitted to them. Formation energies were checked only for 8 interstitial 3d metals in Si, and were 0.43 eV (16%) from measured ones on average, and mostly too low.", "formation_energies": "They are VASP's, all lowered by 0.03 eV, which is our DFT code's difference from it on single points at a charge of +2, each with its own elements. That is because VASP's PAW files here are lighter."}, "values": {"host_band_gap_in_HSE06_eV": 0.76, "stable_charges": [2, 1, 0], "transition_levels": [{"charges": "+2/+1", "above_valence_band_eV": 0.43, "below_conduction_band_eV": 0.33}, {"charges": "+1/0", "above_valence_band_eV": 0.76, "below_conduction_band_eV": 0.0}], "formation_energy_with_fermi_level_at_valence_band_top_eV": {"+2": 1.21, "+1": 1.64, "0": 2.4}, "formation_energy_with_fermi_level_in_mid_gap_eV": 1.96, "growth_for_these_energies": {"favours_the_defect": "most", "chemical_potentials_from_elements_at_0_K_eV": {"Te": -0.13, "Ge": 0.0}, "in_equilibrium_with": ["solid GeTe from Alexandria"]}, "unpaired_electrons": {"+2": 0, "+1": 1, "0": 0}, "capture_of_a_carrier": {"charge_before": 1, "captures": "hole", "zero_phonon_line_eV": 0.43, "relaxation_energy_eV": 0.13, "mean_phonon_energy_meV": 26, "huang_rhys_factor": 5.1, "classical_barrier_to_nonradiative_capture_eV": 0.17, "emission_peak_if_radiative_eV": 0.3, "emission_width_at_300_K_eV": 0.2}}, "bader_charges": {"method": "Bader's partition of r²SCAN's density in our DFT code, on VASP's structures and spins, in units of e. They are usually much smaller than formal charges.", "by_the_cell's_charge": {"+2": {"guest": -0.25, "atom_that_it_replaces": 0.0, "nearest_neighbours": [{"element": "Ge", "count": 4, "mean_charge": 0.11, "in_the_perfect_crystal": 0.0}]}, "+1": {"guest": -0.21, "atom_that_it_replaces": 0.0, "nearest_neighbours": [{"element": "Ge", "count": 4, "mean_charge": 0.05, "in_the_perfect_crystal": 0.0}]}, "0": {"guest": -0.2, "atom_that_it_replaces": 0.0, "nearest_neighbours": [{"element": "Ge", "count": 3, "mean_charge": 0.07, "in_the_perfect_crystal": 0.0}]}}}, "second_code": {"method": "Our DFT code repeated the stable states in r²SCAN as single points on VASP's structures and spins, with its own PAW files and its own energies of the elements. It then searched each for a lower electronic state, with the spin free and the atoms held. The structures, the band edges, any change in a larger supercell and any hydrogen-like estimate are taken from the first calculation, so those aren't checked.", "levels_above_valence_band": {"(+2/+1)": {"VASP_eV": 0.43, "dft_eV": 0.44, "difference_as_percent_of_the_gap": 1.2}, "(+1/0)": {"VASP_eV": 0.76, "dft_eV": 0.75, "difference_as_percent_of_the_gap": -1.1}}, "formation_energy_from_the_elements_in_mid_gap": {"VASP_eV": 1.86, "dft_eV": 1.83, "difference_as_percent": -1.5}, "search_by_charge": {"+2": "It found no state more than 0.05 eV lower.", "+1": "It found no state more than 0.05 eV lower.", "0": "It found no state more than 0.05 eV lower."}}, "g0w0": {"method": "Our DFT code ran G₀W₀ from r²SCAN, without spin–orbit coupling, on the host's own cell, with a k-mesh of 4×4×4, and on the defect's closed shells, with the supercell's 54 sites and one k-point. A closed shell's quasiparticle gives the level with the atoms held, and our own code corrects that for the cell's size, taking its charge as a point. VASP's energy of the relaxation that follows is added where an electron leaves, and subtracted where one arrives. A level that takes several electrons at once is the mean of its steps. These levels weren't converged in the cell's size or checked against measurements, and a d or f level can depend strongly on the functional from which G₀W₀ starts.", "host's_gap_eV": 0.74, "levels": {"(+2/+1)": {"r²SCAN's_level_as_percent_of_HSE06's_gap": 57, "G₀W₀'s_level_above_its_valence_band_eV": 0.55, "as_percent_of_its_gap": 74, "steps": [{"from_charge": 2, "to_charge": 1, "G₀W₀'s_level_with_the_atoms_held_eV": 0.63, "r²SCAN's_relaxation_energy_eV": 0.09, "change_in_a_larger_supercell_eV": 0.01}]}, "(+1/0)": {"r²SCAN's_level_as_percent_of_HSE06's_gap": 100, "G₀W₀'s_level_above_its_valence_band_eV": 0.78, "as_percent_of_its_gap": 105, "steps": [{"from_charge": 0, "to_charge": 1, "G₀W₀'s_level_with_the_atoms_held_eV": 0.1, "r²SCAN's_relaxation_energy_eV": 0.62, "change_in_a_larger_supercell_eV": 0.07}]}}}}, "HSE06": {"method": {"name": "HSE06 supercell at one k-point, with the atoms relaxed from where r²SCAN left them after a search in PBEsol, and corrected for its size, with r²SCAN's changes of energy in a larger supercell of 128 atoms", "program": "Our DFT code, after the semilocal runs in VASP 6.6.1, with our own scripts for the search, the relaxations and the size correction", "known_error": "As it's run here, against 18 measured levels of s and p elements on a site (13 in Si or Ge), this method was 0.08 eV off on average, or 9% of the gap (36% at worst), and mostly too high, where guessing mid-gap is 32% off. That passed our mark. For impurities of all sorts it missed our pass mark in Ge, since it lacked over a fifth of the levels and it often mistook the change from one guest to another: 30 levels were 24% of the gap off on average, and mostly too high. The tests of the method as it's run here weren't blind: the calculation, and our rules for which values count, were refined after results on those cases had been seen, though nothing was fitted to them."}, "values": {"host_band_gap_eV": 0.76, "stable_charges": [2, 1, 0], "further_charges_may_be_stable": true, "transition_levels": [{"charges": "+2/+1", "above_valence_band_eV": 0.53, "below_conduction_band_eV": 0.22}, {"charges": "+1/0", "above_valence_band_eV": null, "below_conduction_band_eV": null}]}}, "DD-RSH-CAM": {"method": {"name": "DD-RSH-CAM supercell at one k-point, with the atoms relaxed from where r²SCAN left them after a search in PBEsol, and corrected for its size, with r²SCAN's changes of energy in a larger supercell of 128 atoms", "program": "Our DFT code, after the semilocal runs in VASP 6.6.1, with our own scripts for the search, the relaxations and the size correction", "known_error": "As it's run here, against 16 measured levels of s and p elements on a site (13 in Si or Ge), this method was 0.10 eV off on average, or 10% of the gap (42% at worst), and mostly too high, where guessing mid-gap is 31% off. That passed our mark. It gave no value for 2 more. For impurities of all sorts it missed our pass mark in Ge, since it lacked over a fifth of the levels and it often mistook the change from one guest to another: 30 levels were 23% of the gap off on average, and mostly too high. The tests of the method as it's run here weren't blind: the calculation, and our rules for which values count, were refined after results on those cases had been seen, though nothing was fitted to them."}, "values": {"host_band_gap_eV": 0.71, "stable_charges": [2, 1, 0], "transition_levels": [{"charges": "+2/+1", "above_valence_band_eV": 0.45, "below_conduction_band_eV": 0.26}, {"charges": "+1/0", "above_valence_band_eV": 0.63, "below_conduction_band_eV": 0.08}]}}}, "formation_energy_from_the_elements_in_mid_gap": {"about": "The guest comes from its element at 0 K, and any atom that it replaces returns to its own, so no compound limits their chemical potentials. The Fermi level is in the middle of HSE06's gap, and each method has its own lowest charge there. The elements have r²SCAN's structures and magnetic orders in each method, but for weak moments and moves worth under 0.05 eV, and any change that r²SCAN found in a larger supercell is added in each. Unless it's noted otherwise, the r²SCAN and rev-vdW-DF2 values are VASP's, shifted by our DFT code's difference from it on single points in r²SCAN. The HSE06 value comes from the same code and supercells as its levels, with no dispersion forces. The rev-vdW-DF2 value comes from single points in VASP on r²SCAN's structures and spins, at each charge within 0.5 eV of the lowest in r²SCAN. HSE06's and rev-vdW-DF2's formation energies haven't been checked against measurements.", "r²SCAN": {"program": "VASP, shifted towards our DFT code", "charge": 2, "energy_eV": 1.83}, "HSE06": {"program": "our DFT code", "charge": 2, "energy_eV": 1.72, "by_charge_with_fermi_level_at_valence_band_top_eV": {"+2": 0.96, "+1": 1.5}}, "rev-vdW-DF2": {"program": "VASP, shifted towards our DFT code", "charge": 2, "energy_eV": 1.8}, "agreement": {"on_the_sign": "they agree", "spread_eV": 0.11, "spread_as_percent_of_the_mean_size": 6}}, "explaining_quantities": {"about": "These are for the first supercell, and the charges that came out stable, except those whose energy is only an estimate. Each functional relaxes from the last one's structure, and stops once it's predicted to gain under 8 meV more (16 in r²SCAN, after its first step), so distances may be a few hundredths of an Å off its own minimum, or still the last one's. One k-point can split bonds that should be equal, by as much as 6% for a soft centre in a narrow gap, and so a splitting of that size doesn't show a real distortion. A guest's move off its site may be false too. Orbitals are Kohn–Sham ones at the supercell's one k-point, which misses the band edges, and count from that functional's own valence-band top with no correction for the cell's charge, so they aren't transition levels. The nearest atoms needn't all be bonded.", "host_band_edges_on_r²SCAN's_structure_with_the_mean_potentials_aligned": {"r²SCAN": {"valence_band_top_eV": 0.0, "conduction_band_bottom_eV": 0.39}, "HSE06": {"valence_band_top_eV": -0.14, "conduction_band_bottom_eV": 0.62}}, "host_static_permittivity_in_r²SCAN_principal_values": [17.6, 17.6, 17.6], "r²SCAN": {"moments_and_shares": "within VASP's atomic spheres", "nearest_atoms_of_the_replaced_atom_Å": {"Ge": [2.45, 2.45, 2.46, 2.46]}, "by_charge": {"+2": {"no_atom_moved_in_this_functional": true, "nearest_atoms_Å": {"Ge": [2.7, 2.71, 2.71, 2.71]}, "guest_off_its_site_Å": 0.07, "largest_move_of_a_host_atom_Å": 0.28, "the_cell's_moment_μB": 0, "highest_filled_orbital": {"eV": -0.34, "percent_on_the_guest": 2}, "lowest_empty_orbital": {"eV": 0.62, "percent_on_the_guest": 14}}, "+1": {"nearest_atoms_Å": {"Ge": [2.69, 2.7, 2.72, 2.72]}, "guest_off_its_site_Å": 0.03, "largest_move_of_a_host_atom_Å": 0.28, "the_cell's_moment_μB": 1, "moment_on_the_guest_μB": 0.08, "highest_filled_orbital": {"eV": 0.46, "percent_on_the_guest": 16}, "lowest_empty_orbital": {"eV": 0.82, "percent_on_the_guest": 12}}, "0": {"nearest_atoms_Å": {"Ge": [2.68, 2.69, 2.71, 3.43]}, "largest_move_of_a_host_atom_Å": 1.34, "the_cell's_moment_μB": 0, "highest_filled_orbital": {"eV": 0.0, "percent_on_the_guest": 5}, "lowest_empty_orbital": {"eV": 0.94, "percent_on_the_guest": 11}}}}, "HSE06": {"moments_and_shares": "Hirshfeld's and Voronoi's, in our DFT code", "nearest_atoms_of_the_replaced_atom_Å": {"Ge": [2.45, 2.45, 2.46, 2.46]}, "by_charge": {"+2": {"no_atom_moved_in_this_functional": true, "nearest_atoms_Å": {"Ge": [2.7, 2.71, 2.71, 2.71]}, "guest_off_its_site_Å": 0.07, "largest_move_of_a_host_atom_Å": 0.28, "the_cell's_moment_μB": 0, "highest_filled_orbital": {"eV": -0.42, "percent_on_the_guest": 1}, "lowest_empty_orbital": {"eV": 1.01, "percent_on_the_guest": 11}}, "+1": {"nearest_atoms_Å": {"Ge": [2.68, 2.68, 2.71, 2.71]}, "guest_off_its_site_Å": 0.04, "largest_move_of_a_host_atom_Å": 0.28, "the_cell's_moment_μB": 1, "moment_on_the_guest_μB": 0.14, "highest_filled_orbital": {"eV": 0.55, "percent_on_the_guest": 14}, "lowest_empty_orbital": {"eV": 1.17, "percent_on_the_guest": 10}}}}, "DD-RSH-CAM": {"moments_and_shares": "Hirshfeld's and Voronoi's, in our DFT code", "nearest_atoms_of_the_replaced_atom_Å": {"Ge": [2.45, 2.45, 2.46, 2.46]}, "by_charge": {"+2": {"no_atom_moved_in_this_functional": true, "nearest_atoms_Å": {"Ge": [2.7, 2.71, 2.71, 2.71]}, "guest_off_its_site_Å": 0.07, "largest_move_of_a_host_atom_Å": 0.28, "the_cell's_moment_μB": 0, "highest_filled_orbital": {"eV": -0.38, "percent_on_the_guest": 1}, "lowest_empty_orbital": {"eV": 0.88, "percent_on_the_guest": 11}}, "+1": {"nearest_atoms_Å": {"Ge": [2.68, 2.68, 2.71, 2.71]}, "guest_off_its_site_Å": 0.04, "largest_move_of_a_host_atom_Å": 0.27, "the_cell's_moment_μB": 1, "moment_on_the_guest_μB": 0.14, "highest_filled_orbital": {"eV": 0.53, "percent_on_the_guest": 13}, "lowest_empty_orbital": {"eV": 1.04, "percent_on_the_guest": 10}}, "0": {"nearest_atoms_Å": {"Ge": [2.68, 2.69, 2.71, 3.37]}, "guest_off_its_site_Å": 0.45, "largest_move_of_a_host_atom_Å": 1.35, "the_cell's_moment_μB": 0, "highest_filled_orbital": {"eV": -0.02, "percent_on_the_guest": 4}, "lowest_empty_orbital": {"eV": 1.18, "percent_on_the_guest": 12}}}}}, "structure": {"host": {"relaxed_in": "r²SCAN", "relaxed_by": "our DFT code", "origin_choice": 2, "cell": {"a": 5.676}, "sites": [["Ge", "8a", 0.125, 0.125, 0.125]], "starting_structure": "a measured one from the Crystallography Open Database"}, "defect_in_r²SCAN": {"supercell_vectors_Å": [[8.515, -8.515, 0.0], [8.515, 0.0, 8.515], [0.0, -8.515, 8.515]], "the_16_nearest_atoms_from_the_guest_by_charge_Å": {"+2": [["Ge", 1.58, 1.58, -1.51], ["Ge", -1.55, 1.52, 1.62], ["Ge", -1.6, -1.59, -1.5], ["Ge", 1.53, -1.54, 1.62], ["Ge", -0.03, 2.87, -2.81], ["Ge", 2.87, -0.04, -2.81], ["Ge", 0.02, -2.88, -2.81], ["Ge", -2.88, 0.02, -2.81], ["Ge", 2.86, -2.86, 0.04], ["Ge", -2.87, 2.85, 0.04], ["Ge", 2.88, 2.88, 0.13], ["Ge", -2.89, -2.89, 0.13], ["Ge", 0.05, 2.86, 2.93], ["Ge", 2.86, 0.05, 2.93], ["Ge", -0.07, -2.87, 2.93], ["Ge", -2.88, -0.06, 2.93]], "+1": [["Ge", -1.53, -1.53, -1.59], ["Ge", 1.56, 1.56, -1.56], ["Ge", 1.62, -1.57, 1.51], ["Ge", -1.57, 1.62, 1.51], ["Ge", 0.01, -2.84, 2.84], ["Ge", -2.84, -2.84, 0.02], ["Ge", -2.84, 0.01, 2.84], ["Ge", 2.88, 0.03, 2.85], ["Ge", 0.03, 2.88, 2.85], ["Ge", -2.85, 0.04, -2.88], ["Ge", 0.04, -2.85, -2.88], ["Ge", 2.88, 2.88, 0.03], ["Ge", 2.88, -0.01, -2.88], ["Ge", -0.01, 2.88, -2.87], ["Ge", 2.91, -2.87, -0.03], ["Ge", -2.87, 2.91, -0.03]], "0": [["Ge", -1.25, 1.7, 1.66], ["Ge", 1.7, -1.24, 1.67], ["Ge", 1.69, 1.69, -1.28], ["Ge", -1.94, -1.94, -2.07], ["Ge", -2.6, -2.6, 0.19], ["Ge", -2.66, 0.29, -2.67], ["Ge", 0.29, -2.67, -2.67], ["Ge", 0.21, -2.64, 3.04], ["Ge", -2.64, 0.2, 3.03], ["Ge", 3.09, -2.62, 0.2], ["Ge", -2.62, 3.09, 0.2], ["Ge", 0.2, 3.06, -2.67], ["Ge", 3.06, 0.2, -2.67], ["Ge", 0.26, 3.04, 3.01], ["Ge", 3.05, 0.26, 3.02], ["Ge", 3.06, 3.06, 0.22]]}}}, "notes": {"on all the methods": ["Charges from +2 to −4 were calculated, in a supercell of 54 atoms whose images lie 12.0 Å apart. There, at one mean-value k-point, away from Γ, VASP relaxed 72 defect structures with PBEsol, and then, with r²SCAN, the best at each charge that the defect held. A relaxation stops, often at its first step in the second functional, once it is predicted to gain under 4 meV more in the first or 8 meV in the second (16 after its first step), and that gain is counted. One that runs out of steps may have up to 50 meV left. The size correction (after Kumagai and Oba) uses a static permittivity of 17.6. Across a direct gap of only 0.35 eV that permittivity may be too large, and so the correction too small. Of the structures in PBEsol, 32 began from random distortions, at charges of +2, +1, 0 and −1. Where PBEsol left other forms near the best there, the lowest few were relaxed in r²SCAN too. Last, ten in PBEsol began from the best structure of a nearby charge. That stage found no clearly lower state that is counted. Since the first supercell's size can decide between close structures, two more of them, at a charge of 0, were relaxed in r²SCAN in a larger one too. No clearly lower state came of that.", "Only the nearest neighbours are listed, so longer bonds may be left out.", "Every value leaves out spin–orbit coupling, which in r²SCAN narrows the host's gap by 0.09 eV (26%).", "The host was relaxed with its symmetry kept. On a coarser k-mesh that both codes took, VASP's gap with the supercell's PAW files differs from our DFT code's in HSE06 by −0.033 eV (−4.3%), and in DD-RSH-CAM by −0.028 eV (−4.0%).", "DD-RSH-CAM's share of exact exchange comes from the electronic permittivity in r²SCAN, and wasn't made self-consistent. Fitted to the screening in the random-phase approximation on r²SCAN's bands, its inverse range is 1.20 Å⁻¹.", "On r²SCAN's lattice Ge's conduction-band bottom lies at Γ in r²SCAN, and in HSE06 the valleys at Γ and L are level to within 0.01 eV. A shallow donor's estimate takes the mass at Γ, which is much lighter, so it is too shallow.", "The search can still miss a lower structure. In 91 settled defects of a random sample, twelve further random starting structures at each charge that they held lowered the least energy at some Fermi level by over 0.1 eV in 11, in r²SCAN's first supercell. The median of those falls was 0.4 eV (17% of the gap), and the largest 1.9 eV. Counting unstable charges too, 27 of 424 states fell by over 0.1 eV. This record's values include no such further random structures.", "These energies rest on one k-point, even in the larger supercell. ", "To scale any error here, 0.1 eV is 13% of this crystal's gap in HSE06. The tests and other runs of ours that the methods' notes cite mostly used earlier builds of the programs."], "on r²SCAN": ["Aligned by the mean electrostatic potential, HSE06's valence-band top lies 0.14 eV below r²SCAN's, and its conduction-band bottom 0.23 eV above r²SCAN's, whose gap is 0.39 eV with the supercell's settings. Unless it is said below, a deep level stays put while those edges move, so its depth changes by that edge's shift.", "With r²SCAN, VASP also relaxed the states that are stable or nearly so in a larger supercell, of 128 atoms whose images lie 16.1 Å apart, and corrected them likewise. That changed their energies by −0.01 eV at +2, 0.00 eV at +1 and +0.06 eV at 0. Relaxations with four k-points were also run there, but one of them didn't finish, moved the far atoms too or let a carrier into a band, so these energies are the one k-point's. The results include those changes, while the structures and the relaxation that follows a capture are the first cell's. Any other charge takes the change of the nearest one that was repeated. Counting from the valence-band top, the first cell alone gave (+2/+1) at 0.42 eV; (+1/0) at 0.69 eV.", "No negative state was found to be stable in the gap (though the crossing (0/−1) lies only 0.48 eV inside the conduction band).", "At a charge of +2, it has 4 Ge at 2.70 Å, where Ge had 4 Ge at 2.46 Å. At a charge of +1, with one unpaired electron and 59% of the atoms' spin on two Ge and one Te, it has 4 Ge at 2.69 to 2.72 Å, where Ge had 4 Ge at 2.46 Å. At a charge of 0, it has 3 Ge at 2.69 Å, where Ge had 4 Ge at 2.46 Å (of which 1 Ge is now 3.43 Å away), and lies 0.4 Å off the site, and one Ge atom has moved 1.3 Å away from the defect's site.", "At a charge of −2 it or the atoms near it can rearrange, but the best such structure that was found misses being stable by 0.69 eV where it comes nearest: it has 4 Ge at 2.60 to 3.02 Å, where Ge had 4 Ge at 2.46 Å (of which 1 Ge is now 3.18 Å away), and lies 0.9 Å off the site, and one Ge atom has moved 1.4 Å away from the defect's site.", "At a charge of +1 the defect can capture a hole from the valence-band top, which frees 0.43 eV. The atoms then move, by 1.9 amu^½ Å in mass-weighted distance, and give 0.13 eV to phonons, so the emission peaks at 0.30 eV. Of that relaxation, 0.02 eV is the correction for the cell's size. The motion and its forces are only those within the cell. By the forces that set off that motion, the phonons' mean energy is 26 meV, and so the Huang–Rhys factor is 5.1. That makes the band 0.14 eV wide at half its height in the cold, and 0.20 eV at 300 K. The two states' parabolas cross 0.17 eV up, which is the classical barrier to capture without light. Any error in HSE06's gap passes into these energies. Stiff modes rule the phonons' mean energy, so the Huang–Rhys factor is a lower bound. In our tests of an earlier version of this method in GaN, emission peaks were 0.15 to 0.9 eV too low, or 4 to 26% of its gap. This capture's relaxation rests on one k-point in the first supercell, and has no usable check on more. ", "With the Fermi level at the valence-band top, the formation energy is 5.96 eV at a charge of −3 and 7.18 eV at −4. By these runs those charges are never stable, and in a larger cell the defect may not keep them.", "At a charge of −1, where it isn't stable, the last carriers may be the band's own, which only so small a cell holds near the defect. The level (+1/0) lies inside r²SCAN's own conduction band, and would leave the gap if it moved with that edge to HSE06's.", "The chemical potentials rest on energies at 0 K in r²SCAN, by our DFT code, of the elements, the host and any competing phases, each relaxed within its symmetry and searched for lower magnetic states in small cells. Those phases were picked from lists of known and predicted crystals by earlier calculations and learned potentials' estimates, so one may have been missed. Unmeasured cells that seem to be only the host with a little of the guest weren't counted."], "on HSE06": ["Our DFT code then relaxed the perfect cell and seven of the defect's structures in HSE06, on the same lattice. The perfect cell's atoms hardly moved. The valence-band top is the perfect cell's highest level, moved by HSE06's step from its k-point to the true top, and the gap of 0.8 eV is HSE06's by our DFT code.", "At each structure's end our DFT code searched for a lower electronic state, with the net spin free. The atoms were held in that search, so it can miss a state that is lower only once they have moved. For the states that count it found none more than 0.03 eV lower.", "With r²SCAN, VASP also relaxed the states that are stable or nearly so in a larger supercell, of 128 atoms whose images lie 16.1 Å apart, and corrected them likewise. That changed their energies by −0.01 eV at +2, 0.00 eV at +1 and +0.06 eV at 0. Relaxations with four k-points were also run there, but one of them didn't finish, moved the far atoms too or let a carrier into a band, so these energies are the one k-point's. HSE06 wasn't run in that cell, and its energies at those charges are given the same changes. Any other charge takes the change of the nearest one that was repeated.", "As the Fermi level rises through the gap, the defect's charge goes from +2 to +1, then 0. (+2/+1) lies 0.53 eV above the valence-band top and 0.22 eV below the conduction-band bottom. (+1/0) isn't settled: at a charge of 0, a further electron may well be held like the one before it, but this method can't show by how much. It isn't known whether the defect can turn negative.", "Counting from the valence-band top, the study from r²SCAN's energies, in the same gap, has (+2/+1) at 0.43 eV; (+1/0) at 0.76 eV.", "At a charge of +2, it has 4 Ge at 2.70 Å, where Ge had 4 Ge at 2.46 Å. At a charge of +1, with one unpaired electron and 49% of the atoms' spin on two Ge and one Te, it has 4 Ge at 2.68 to 2.71 Å, where Ge had 4 Ge at 2.46 Å.", "At a charge of 0 it can rearrange, but the best such structure that was found misses being stable by 0.02 eV where it comes nearest: it has 3 Ge at 2.68 to 2.70 Å, where Ge had 4 Ge at 2.46 Å (of which 1 Ge is now 3.43 Å away), and lies 0.4 Å off the site, and one Ge atom has moved 1.3 Å away from the defect's site.", "The defect's own relaxation in HSE06 gained 0.00 eV at +2, 0.01 eV at +1, 0.00 eV at 0, 0.02 eV at −1, 0.01 eV at −2, 0.01 eV at −3 and 0.01 eV at −4.", "At a charge of +1 the defect can capture a hole from the valence-band top, which frees 0.53 eV. The atoms then move, by 2.1 amu^½ Å in mass-weighted distance, and give 0.14 eV to phonons, so the emission peaks at 0.40 eV. Of that relaxation, 0.03 eV is the correction for the cell's size. The motion and its forces are only those within the cell. By the forces that set off that motion, the phonons' mean energy is 25 meV, and so the Huang–Rhys factor is 5.4. That makes the band 0.14 eV wide at half its height in the cold, and 0.21 eV at 300 K. The two states' parabolas cross 0.29 eV up, which is the classical barrier to capture without light. Any error in HSE06's gap passes into these energies. Stiff modes rule the phonons' mean energy, so the Huang–Rhys factor is a lower bound. This hybrid's light, as it's calculated here, wasn't checked against measurement. This capture's relaxation rests on one k-point in the first supercell, and has no usable check on more. ", "These further numbers aren't settled. By HSE06's own states, at +2, +1, 0, −1, −2, −3 and −4, (+1/0) lies 0.02 eV inside the conduction band."], "on DD-RSH-CAM": ["Our DFT code then relaxed the perfect cell and seven of the defect's structures in DD-RSH-CAM, on the same lattice. The perfect cell's atoms hardly moved. The valence-band top is the perfect cell's highest level, moved by DD-RSH-CAM's step from its k-point to the true top, and the gap of 0.7 eV is DD-RSH-CAM's by our DFT code. DD-RSH-CAM's share of exact exchange falls from 100% at short range to 6% at long range, which is the inverse of the crystal's electronic permittivity, and is half way between at 0.4 Å.", "At each structure's end our DFT code searched for a lower electronic state, with the net spin free. The atoms were held in that search, so it can miss a state that is lower only once they have moved. For the states that count it found none more than 0.03 eV lower.", "With r²SCAN, VASP also relaxed the states that are stable or nearly so in a larger supercell, of 128 atoms whose images lie 16.1 Å apart, and corrected them likewise. That changed their energies by −0.01 eV at +2, 0.00 eV at +1 and +0.06 eV at 0. Relaxations with four k-points were also run there, but one of them didn't finish, moved the far atoms too or let a carrier into a band, so these energies are the one k-point's. DD-RSH-CAM wasn't run in that cell, and its energies at those charges are given the same changes. Any other charge takes the change of the nearest one that was repeated.", "As the Fermi level rises through the gap, the defect's charge goes from +2 to +1, then 0. (+2/+1) lies 0.45 eV above the valence-band top and 0.26 eV below the conduction-band bottom. (+1/0) lies 0.63 eV above the valence-band top and 0.08 eV below the conduction-band bottom. No negative state was found to be stable in the gap (though the crossing (0/−1) lies only 0.48 eV inside the conduction band).", "Counting from the valence-band top, the study from r²SCAN's energies, in HSE06's gap of 0.8 eV, has (+2/+1) at 0.43 eV; (+1/0) at 0.76 eV. That puts (+2/+1) 0.33 eV and (+1/0) 0.00 eV below HSE06's conduction-band bottom.", "At a charge of +2, it has 4 Ge at 2.70 Å, where Ge had 4 Ge at 2.46 Å. At a charge of +1, with one unpaired electron and 46% of the atoms' spin on two Ge and one Te, it has 4 Ge at 2.68 to 2.71 Å, where Ge had 4 Ge at 2.46 Å. At a charge of 0, it has 3 Ge at 2.68 to 2.71 Å, where Ge had 4 Ge at 2.46 Å (of which 1 Ge is now 3.37 Å away), and lies 0.4 Å off the site, and one Ge atom has moved 1.3 Å away from the defect's site.", "At a charge of −2 it can rearrange, but the best such structure that was found misses being stable by 0.63 eV where it comes nearest: it has 5 Ge at 2.60 to 3.13 Å, where Ge had 4 Ge at 2.46 Å, and lies 1.0 Å off the site, and one Ge atom has moved 1.4 Å away from the defect's site.", "The defect's own relaxation in DD-RSH-CAM gained 0.00 eV at +2, 0.01 eV at +1, 0.01 eV at 0, 0.02 eV at −1, 0.02 eV at −2, 0.02 eV at −3 and 0.02 eV at −4.", "At a charge of +1 the defect can capture a hole from the valence-band top, which frees 0.45 eV. The atoms then move, by 2.0 amu^½ Å in mass-weighted distance, and give 0.12 eV to phonons, so the emission peaks at 0.33 eV. Of that relaxation, 0.03 eV is the correction for the cell's size. The motion and its forces are only those within the cell. By the forces that set off that motion, the phonons' mean energy is 25 meV, and so the Huang–Rhys factor is 4.9. That makes the band 0.13 eV wide at half its height in the cold, and 0.20 eV at 300 K. The two states' parabolas cross 0.22 eV up, which is the classical barrier to capture without light. Any error in DD-RSH-CAM's gap passes into these energies. Stiff modes rule the phonons' mean energy, so the Huang–Rhys factor is a lower bound. This hybrid's light, as it's calculated here, wasn't checked against measurement. This capture's relaxation rests on one k-point in the first supercell, and has no usable check on more. ", "The charge +1 is stable by only 0.09 eV, which is within this method's error, so it may not be stable at all."]}, "run_times": ["HSE06 single point, with a search for lower states, in our DFT code (54 atoms): 136 s on 8 vCPUs (AMD EPYC).", "HSE06 relaxation, with a search for lower states, in our DFT code, 2 runs (54 atoms): 59 to 317 s each on 8 vCPUs (AMD EPYC).", "HSE06 band edges of the host in our DFT code (2 atoms): 6 s on 16 vCPUs (AMD EPYC).", "HSE06 relaxation, with a search for lower states, in our DFT code, 6 runs (54 atoms): 14 to 20 s each on one H200.", "HSE06 relaxation, with a search for lower states, in our DFT code (54 atoms): 19 s on one H100.", "DD-RSH-CAM single point, with a search for lower states, in our DFT code (54 atoms): 165 s on 8 vCPUs (AMD EPYC).", "DD-RSH-CAM relaxation, with a search for lower states, in our DFT code, 2 runs (54 atoms): 87 to 365 s each on 8 vCPUs (AMD EPYC).", "DD-RSH-CAM band edges of the host in our DFT code (2 atoms): 5 s on 16 vCPUs (AMD EPYC).", "DD-RSH-CAM relaxation, with a search for lower states, in our DFT code, 6 runs (54 atoms): 20 to 35 s each on one H200.", "DD-RSH-CAM relaxation, with a search for lower states, in our DFT code (54 atoms): 20 s on one H100.", "HSE06 single point, with a search for lower states, in our DFT code (54 atoms): 15 s on one H200.", "DD-RSH-CAM single point, with a search for lower states, in our DFT code (54 atoms): 15 s on one H200.", "HSE06 single point of a reference in our DFT code, 2 runs (2 to 3 atoms): 16 to 22 s each on 8 vCPUs (AMD EPYC).", "r²SCAN single point, with a search for lower states, in our DFT code, 4 runs (54 atoms): 27 to 64 s each on 8 vCPUs (AMD EPYC).", "r²SCAN single point of a reference in our DFT code, 2 runs (2 to 3 atoms): 4 to 5 s each on 8 vCPUs (AMD EPYC).", "G₀W₀ of the host in our DFT code (2 atoms): 5 s on 16 vCPUs (AMD EPYC).", "G₀W₀ of a doped supercell in our DFT code, 2 runs (54 atoms): 63 to 73 s each on 16 vCPUs (AMD EPYC)."]}